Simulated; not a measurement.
{"subject": "A step of wet etching: the Si–N bond of Si(OH)₂–NH in the ring Si(OH)₂NH(SiH₂NH), attacked in water by HF with H₃O⁺, with 3 further water molecules", "context": "The cluster is a free molecule that stands for one site of silicon nitride, with no lattice to hold it. The etchant is met in acidified HF. Clusters and etchants are crossed systematically, so this needn't be a workable etch, and one step's rate isn't a film's etch rate.", "cluster_smiles": "O[Si:1]1(O)N[SiH2][NH:2]1", "etchant_smiles": "[FH:3].[OH3+]", "numbered_atoms": "1 is the centre, 2 leaves it, and 3 or an atom like it attacks. Protons on N, O, S and halogens are free to move, so the names are of the starting forms.", "total_charge": 1, "method": {"search": "A learned potential (OrbMol-v2), with a correction for the solvent that we fitted to DFT, searched at random for the complexes, intermediates and saddles, with protons passing directly or by way of the other molecules. It kept only paths on which the named etchant breaks the named bond, though a water may bind the centre too, and which leave the cluster's other bonds whole. So an attack by another of the molecules, on another bond or on a capping group may be faster. Most of that search ran on a quicker network that we taught to copy the potential, which then refined the lowest. All structures are closed shells, so no path by way of radicals, or of the solid's own electrons and holes, was searched.", "structures_and_vibrations": "B3LYP-D4 in PySCF, in a C-PCM continuum of water with SMD's radii (but at least 2 Å for metals), then converged the lowest candidates, followed each saddle downhill to both its ends by relaxations in short steps, and gave the vibrations, by differences of its forces. Its basis is def2-SVP on H to F, and def2-TZVP on heavier atoms without the main groups' f functions, with diffuse functions on N, chalcogens and halogens. Every structure, vibration and energy here is from DFT or beyond. ", "energies": "Final energies are single points by PySCF, in the def2-TZVPD basis with density fitting, in SMD's continuum of water at 25 °C, with SMD18's radii for Br and I and at least 2 Å for each metal. Elements past Kr have def2's scalar-relativistic core potentials, and there is no other relativity, no spin–orbit coupling and no counterpoise correction. The second continuum is C-PCM, with 1.2 times the van der Waals radii (1.32 Å for H, and at least 2.4 Å for metals) and no surface tensions. The values in a vacuum are on the same structures. There most ions with two or more negative charges don't bind their last electrons, which only the basis holds in. CCSD(T) is a composite estimate of its basis limit in a vacuum, with ωB97M-V's solvation energy added: Hartree–Fock in quadruple zeta, MP2's correlation extrapolated from triple and quadruple zeta (both by PySCF), and Psi4's DLPNO-CCSD(T) less its local MP2 in triple zeta, with its normal cut-offs, but for a tight one on pairs and looser ones on triples. The bases are jun-cc-pV(n+d)Z for H, B to F and Al to Cl, cc-pwCVnZ for the d block, and aug-cc-pwCVnZ less its highest diffuse shell for the heavier p block, with core potentials from Cu on. The d block's outer cores and the heavier p block's d shells are correlated, and other cores are frozen. On 14 small reactions of ours, the local approximation was 0.014 eV (0.6% of their mean size) from canonical CCSD(T) on average, and at most 0.04 eV (3%), and bound every complex a little too weakly.", "charges_and_bond_orders": "Charges, Wiberg's bond orders (both in intrinsic atomic orbitals) and frontier levels are ωB97M-V's in SMD. Atoms are numbered by their lines in that point's own structure, and angles are in degrees.", "free_energies": "A free energy adds to each method's energy the zero-point and thermal terms of a rigid rotor and harmonic oscillator, with Grimme's free-rotor entropy for soft modes, at 1 mol/L. Each state is the lowest arrangement that was found for it, with no symmetry number or entropy of conformers, so values are for one bond. Changes of conformer and of hydrogen bonds, the moves of protons away from an intermediate's centre or within the reactants' and products' complexes, and a metal's uptake of water are all taken to be fast.", "barriers_and_rates": "The barrier is the largest rise in free energy along the path, from the separate reactants, their complex, or any intermediate that is reached before that rise's top. B3LYP-D4, with estimated thermal terms, judges which minima off the path are so reached. But where such a minimum seemed deep enough to raise the barrier, and its way in lay within about 30 kJ/mol of that top, ωB97M-V at 25 °C settles it for all methods. Every method's barrier is along the path that is lowest by ωB97M-V, which needn't be its own lowest. Rates are Eyring's, with no tunnelling or recrossing. The continuum is that of pure water at 25 °C at every temperature, which is a rough stand-in for a hot or concentrated bath, and its own entropy is counted in the energy. Bringing molecules together costs a gas's entropy here, so a barrier from the separate reactants probably grows too fast with temperature, by roughly 15 kJ/mol in 100 K, and these rates give no reliable activation energy."}, "known_errors": "These calculations missed their check against measurements, in every method. On 31 measured rates of molecules in water, ωB97M-V's barriers are 13 kJ/mol (17%) off on average, which is over a hundredfold in rate. It orders 49 of 53 clearly different pairs of molecules' rates rightly, but its differences are about as far off as the measured ones are large. Against 19 etch rates of Si, Ge and their compounds, each taken as one site's barrier, it's 27 kJ/mol (30%) off, and orders only 16 of 21 clear pairs rightly, so it doesn't predict selectivities. Its 22 activation energies are 30 kJ/mol (51%) too low on average. No molecule tested an oxidation, fluoride's attack on Si, or any bond of Si or Ge but Si–O, and nothing tested HfO₂, ZrO₂, a low-k film or any III–V compound but AlN. For Si–N bonds, ωB97M-V's barriers are 38 kJ/mol (40%) too low on average against six etch rates of silicon nitride, and they wrongly make it faster than silica in dilute HF. In our own tests, three new searches in place of the one, with an earlier and less thorough way of following them up, moved 102 barriers by 4 kJ/mol (6%) on average, 13 of them by over 10, and by at most 26. Converging and vibrating the structures again in a triple-zeta basis on every atom moved 21 smaller cases' barriers by 1.2 kJ/mol (1.4%) on average, and by at most 4. The forces leave out the grid's response. Adding it, on a finer grid, moved 34 structures' free energies by 0.3 kJ/mol on average (0.4% of a typical barrier), and by at most 3.", "separate_reactants": {"about": "The zero of every level is the cluster alone at 1 mol/L, and the etchant together with its waters at 1 mol/L, each in the continuum. That leaves out the coming together of HF and H₃O⁺ from a dilute bath, whose free energy is +21 kJ/mol by ωB97M-V at 1 mol/L, from three waters round each.", "cluster": {"centre": "Si2", "centre's_charge": 1.85, "centre's_neighbours": [{"atoms": "Si2–N6", "group": "NH(Si), which leaves", "length_ang": 1.721, "bond_order": 0.76, "charge": -1.22, "hydrogen_bonds_accepted": 0}, {"atoms": "Si2–O1", "group": "OH", "length_ang": 1.648, "bond_order": 0.75, "charge": -0.91, "hydrogen_bonds_accepted": 0, "angle_from_the_leaving_atom": 118}, {"atoms": "Si2–O3", "group": "OH", "length_ang": 1.643, "bond_order": 0.74, "charge": -0.91, "hydrogen_bonds_accepted": 0, "angle_from_the_leaving_atom": 116}, {"atoms": "Si2–N4", "group": "NH(Si)", "length_ang": 1.721, "bond_order": 0.76, "charge": -1.22, "hydrogen_bonds_accepted": 0, "angle_from_the_leaving_atom": 87}], "highest_filled_eV": -9.47, "lowest_empty_eV": 0.743}, "etchant_with_its_waters": {"molecules": "HF + H₃O⁺ + 3 H₂O", "highest_filled_eV": -12.274, "imaginary_modes_counted_as_real_per_cm": ["30i"]}}, "mechanism": "associative: the centre takes a new group, and the bond breaks afterwards", "lowest_path_found": [{"point": "the reactants' complex", "molecules": "Si₂H₇N₂O₂⁺ + HF + 4 H₂O", "free_energy_at_25_C_kJ_per_mol": {"ωB97M-V": -13.3, "PBE0-D3(BJ)": -15.0, "r²SCAN-D4": -12.0, "LC-ωPBE-D3(BJ)": -12.8, "ωB97M-V in C-PCM": -19.8}, "energy_without_thermal_terms_by_ωB97M-V_kJ_per_mol": -80.4, "centre": "Si2", "centre's_charge": 1.88, "centre's_neighbours": [{"atoms": "Si2–N6", "group": "NH₂(Si), which leaves", "length_ang": 1.856, "bond_order": 0.52, "charge": -0.98, "hydrogen_bonds_accepted": 0}, {"atoms": "Si2–O1", "group": "OH", "length_ang": 1.605, "bond_order": 0.84, "charge": -0.92, "hydrogen_bonds_accepted": 0, "angle_from_the_leaving_atom": 111}, {"atoms": "Si2–O3", "group": "OH", "length_ang": 1.61, "bond_order": 0.83, "charge": -0.91, "hydrogen_bonds_accepted": 0, "angle_from_the_leaving_atom": 110}, {"atoms": "Si2–N4", "group": "NH(Si)", "length_ang": 1.706, "bond_order": 0.8, "charge": -1.19, "hydrogen_bonds_accepted": 0, "angle_from_the_leaving_atom": 86}]}, {"point": "saddle 1", "what": "Between the two ends of its descents, Si2–F7 forms, H18 moves from F7 to O10 and H23 moves from O10 to O9.", "unstable_mode_per_cm": "111i", "that_mode_mostly_changes": ["Si2–F7"], "free_energy_at_25_C_kJ_per_mol": {"ωB97M-V": -11.6, "PBE0-D3(BJ)": -4.5, "r²SCAN-D4": -9.4, "LC-ωPBE-D3(BJ)": -3.3, "ωB97M-V in C-PCM": -18.6}, "energy_without_thermal_terms_by_ωB97M-V_kJ_per_mol": -84.9, "centre": "Si2", "centre's_charge": 1.85, "centre's_neighbours": [{"atoms": "Si2–N6", "group": "NH₂(Si), which leaves", "length_ang": 1.907, "bond_order": 0.48, "charge": -0.96, "hydrogen_bonds_accepted": 0}, {"atoms": "Si2–O1", "group": "OH", "length_ang": 1.616, "bond_order": 0.81, "charge": -0.92, "hydrogen_bonds_accepted": 0, "angle_from_the_leaving_atom": 100}, {"atoms": "Si2–O3", "group": "OH", "length_ang": 1.618, "bond_order": 0.8, "charge": -0.92, "hydrogen_bonds_accepted": 0, "angle_from_the_leaving_atom": 103}, {"atoms": "Si2–N4", "group": "NH(Si)", "length_ang": 1.716, "bond_order": 0.78, "charge": -1.19, "hydrogen_bonds_accepted": 0, "angle_from_the_leaving_atom": 83}, {"atoms": "Si2–F7", "group": "FH", "length_ang": 2.338, "bond_order": 0.15, "charge": -0.53, "hydrogen_bonds_accepted": 0, "angle_from_the_leaving_atom": 164}], "other_changing_bonds": [{"atoms": "F7–H18", "length_ang": 1.049, "bond_order": 0.51}, {"atoms": "O10–H18", "length_ang": 1.336, "bond_order": 0.31}]}, {"point": "intermediate 1", "what": "an adduct", "molecules": "Si₂H₇N₂O₂F + H₃O⁺ + 3 H₂O", "energy_without_thermal_terms_by_ωB97M-V_kJ_per_mol": -162.2, "note": "It's the same molecule as intermediate 5, but for its conformer and any protons away from the centre, with a like group named as the one that leaves. So no saddle need be crossed between them.", "centre": "Si2", "centre's_charge": 1.87, "centre's_neighbours": [{"atoms": "Si2–N6", "group": "NH₂(Si), which leaves", "length_ang": 2.07, "bond_order": 0.36, "charge": -0.96, "hydrogen_bonds_accepted": 0}, {"atoms": "Si2–O1", "group": "OH", "length_ang": 1.673, "bond_order": 0.69, "charge": -0.88, "hydrogen_bonds_accepted": 1, "angle_from_the_leaving_atom": 87}, {"atoms": "Si2–O3", "group": "OH", "length_ang": 1.694, "bond_order": 0.64, "charge": -0.85, "hydrogen_bonds_accepted": 2, "angle_from_the_leaving_atom": 87}, {"atoms": "Si2–N4", "group": "NH(Si)", "length_ang": 1.729, "bond_order": 0.77, "charge": -1.19, "hydrogen_bonds_accepted": 0, "angle_from_the_leaving_atom": 79}, {"atoms": "Si2–F7", "group": "F", "length_ang": 1.675, "bond_order": 0.54, "charge": -0.63, "hydrogen_bonds_accepted": 0, "angle_from_the_leaving_atom": 176}]}, {"point": "saddle 2", "what": "Between the two ends of its descents, Si2–N6 breaks.", "unstable_mode_per_cm": "148i", "that_mode_mostly_changes": ["Si2–N6"], "free_energy_at_25_C_kJ_per_mol": {"ωB97M-V": -74.0, "PBE0-D3(BJ)": -66.8, "r²SCAN-D4": -73.5, "LC-ωPBE-D3(BJ)": -65.8, "ωB97M-V in C-PCM": -79.5}, "energy_without_thermal_terms_by_ωB97M-V_kJ_per_mol": -151.9, "centre": "Si2", "centre's_charge": 1.9, "centre's_neighbours": [{"atoms": "Si2–N6", "group": "NH₂(Si), which leaves", "length_ang": 2.403, "bond_order": 0.2, "charge": -1.0, "hydrogen_bonds_accepted": 0}, {"atoms": "Si2–O1", "group": "OH", "length_ang": 1.647, "bond_order": 0.73, "charge": -0.9, "hydrogen_bonds_accepted": 1, "angle_from_the_leaving_atom": 84}, {"atoms": "Si2–O3", "group": "OH", "length_ang": 1.674, "bond_order": 0.67, "charge": -0.87, "hydrogen_bonds_accepted": 1, "angle_from_the_leaving_atom": 83}, {"atoms": "Si2–N4", "group": "NH(Si)", "length_ang": 1.71, "bond_order": 0.8, "charge": -1.2, "hydrogen_bonds_accepted": 0, "angle_from_the_leaving_atom": 73}, {"atoms": "Si2–F7", "group": "F", "length_ang": 1.65, "bond_order": 0.57, "charge": -0.61, "hydrogen_bonds_accepted": 0, "angle_from_the_leaving_atom": 173}]}, {"point": "the products' complex", "molecules": "Si₂H₈N₂O₂F⁺ + 4 H₂O", "free_energy_at_25_C_kJ_per_mol": {"ωB97M-V": -146.9, "PBE0-D3(BJ)": -139.0, "r²SCAN-D4": -143.2, "LC-ωPBE-D3(BJ)": -139.8, "ωB97M-V in C-PCM": -156.8}, "energy_without_thermal_terms_by_ωB97M-V_kJ_per_mol": -219.3, "centre": "Si2", "centre's_charge": 1.96, "centre's_neighbours": [{"atoms": "Si2–N6", "group": "NH₃(Si), which leaves", "length_ang": 3.707, "bond_order": 0, "charge": -0.8, "hydrogen_bonds_accepted": 0}, {"atoms": "Si2–O1", "group": "OH", "length_ang": 1.619, "bond_order": 0.8, "charge": -0.93, "hydrogen_bonds_accepted": 0}, {"atoms": "Si2–O3", "group": "OH", "length_ang": 1.623, "bond_order": 0.76, "charge": -0.92, "hydrogen_bonds_accepted": 1}, {"atoms": "Si2–N4", "group": "NH(Si)", "length_ang": 1.714, "bond_order": 0.74, "charge": -1.21, "hydrogen_bonds_accepted": 0}, {"atoms": "Si2–F7", "group": "F", "length_ang": 1.611, "bond_order": 0.62, "charge": -0.58, "hydrogen_bonds_accepted": 0}], "imaginary_modes_counted_as_real_per_cm": ["58i"]}], "barrier": {"at_25_C_kJ_per_mol": {"ωB97M-V": 9.1, "PBE0-D3(BJ)": 12.3, "r²SCAN-D4": 9.3, "LC-ωPBE-D3(BJ)": 15.3, "ωB97M-V in C-PCM": 3.2}, "range_over_the_methods_kJ_per_mol": 12.1, "that_range_as_percent_of_ωB97M-V's_barrier": 133, "by_ωB97M-V_it_runs": "from intermediate 5, a side well that is reached more easily than that top, to saddle 2", "its_parts_by_ωB97M-V_kJ_per_mol": {"energy_in_a_vacuum": -27.9, "the_continuum": 36.7, "zero_point_energy": -1.7, "thermal_enthalpy": -1.7, "minus_T_times_entropy": 3.7}, "the_same_rise_by_the_structures'_B3LYP-D4_kJ_per_mol": 4.8}, "rates": [{"celsius": 25, "barrier_by_ωB97M-V_kJ_per_mol": 9.1, "log10_of_the_rate_per_second_with_1_mol_per_L_of_etchant_with_its_parts_together": {"ωB97M-V": 11.2, "PBE0-D3(BJ)": 10.6, "r²SCAN-D4": 11.2, "LC-ωPBE-D3(BJ)": 10.1, "ωB97M-V in C-PCM": 12.2}}, {"celsius": 80, "barrier_by_ωB97M-V_kJ_per_mol": 9.7, "log10_of_the_rate_per_second_with_1_mol_per_L_of_etchant_with_its_parts_together": {"ωB97M-V": 11.4, "PBE0-D3(BJ)": 11.0, "r²SCAN-D4": 11.4, "LC-ωPBE-D3(BJ)": 10.5, "ωB97M-V in C-PCM": 12.3}}], "another_path": {"mechanism": "associative: the centre takes a new group, and the bond breaks afterwards", "points": ["the reactants' complex", {"point": "held point 1", "what": "No lower saddle was found for this part, in which Si2–O11 forms. In its place this is the structure relaxed with Si2–O11 held apart, from which DFT falls to the bonded side when it's let go.", "force_left_on_that_bond_eV_per_ang": 0.06, "free_energy_at_25_C_kJ_per_mol": {"ωB97M-V": -2.2, "PBE0-D3(BJ)": 1.0, "r²SCAN-D4": -0.4, "LC-ωPBE-D3(BJ)": 1.8, "ωB97M-V in C-PCM": -4.4}, "energy_without_thermal_terms_by_ωB97M-V_kJ_per_mol": -69.2, "centre": "Si2", "centre's_charge": 1.87, "centre's_neighbours": [{"atoms": "Si2–N6", "group": "NH(Si), which leaves", "length_ang": 1.708, "bond_order": 0.79, "charge": -1.2, "hydrogen_bonds_accepted": 0}, {"atoms": "Si2–O1", "group": "OH", "length_ang": 1.617, "bond_order": 0.8, "charge": -0.89, "hydrogen_bonds_accepted": 1, "angle_from_the_leaving_atom": 118}, {"atoms": "Si2–O3", "group": "OH", "length_ang": 1.602, "bond_order": 0.85, "charge": -0.92, "hydrogen_bonds_accepted": 0, "angle_from_the_leaving_atom": 120}, {"atoms": "Si2–N4", "group": "NH₂(Si)", "length_ang": 1.86, "bond_order": 0.53, "charge": -0.96, "hydrogen_bonds_accepted": 0, "angle_from_the_leaving_atom": 86}, {"atoms": "Si2–O11", "group": "OH₂", "length_ang": 3.368, "bond_order": 0, "charge": -0.81, "hydrogen_bonds_accepted": 0, "angle_from_the_leaving_atom": 77}]}, {"point": "intermediate 2", "what": "an adduct", "molecules": "Si₂H₉N₂O₃⁺ + HF + 3 H₂O", "free_energy_at_25_C_kJ_per_mol": {"ωB97M-V": -40.2, "PBE0-D3(BJ)": -38.3, "r²SCAN-D4": -42.0, "LC-ωPBE-D3(BJ)": -39.2, "ωB97M-V in C-PCM": -47.6}, "energy_without_thermal_terms_by_ωB97M-V_kJ_per_mol": -116.4, "centre": "Si2", "centre's_charge": 1.83, "centre's_neighbours": [{"atoms": "Si2–N6", "group": "NH(Si), which leaves", "length_ang": 1.73, "bond_order": 0.76, "charge": -1.19, "hydrogen_bonds_accepted": 0}, {"atoms": "Si2–O1", "group": "OH", "length_ang": 1.668, "bond_order": 0.7, "charge": -0.87, "hydrogen_bonds_accepted": 1, "angle_from_the_leaving_atom": 121}, {"atoms": "Si2–O3", "group": "OH", "length_ang": 1.654, "bond_order": 0.73, "charge": -0.91, "hydrogen_bonds_accepted": 0, "angle_from_the_leaving_atom": 123}, {"atoms": "Si2–N4", "group": "NH₂(Si)", "length_ang": 2.048, "bond_order": 0.39, "charge": -0.96, "hydrogen_bonds_accepted": 0, "angle_from_the_leaving_atom": 79}, {"atoms": "Si2–O11", "group": "OH₂", "length_ang": 1.819, "bond_order": 0.47, "charge": -0.71, "hydrogen_bonds_accepted": 0, "angle_from_the_leaving_atom": 93}]}, {"point": "saddle 3", "what": "Between the two ends of its descents, H18 moves from F7 to O8, H21 moves from O8 to N6 and H27 moves from O11 to F7.", "unstable_mode_per_cm": "892i", "that_mode_mostly_changes": ["N6–H21", "O8–H21"], "free_energy_at_25_C_kJ_per_mol": {"ωB97M-V": -25.0, "PBE0-D3(BJ)": -27.2, "r²SCAN-D4": -32.0, "LC-ωPBE-D3(BJ)": -27.1, "ωB97M-V in C-PCM": -30.6}, "energy_without_thermal_terms_by_ωB97M-V_kJ_per_mol": -88.8, "centre": "Si2", "centre's_charge": 1.85, "centre's_neighbours": [{"atoms": "Si2–N6", "group": "NH(Si), which leaves", "length_ang": 1.811, "bond_order": 0.61, "charge": -1.1, "hydrogen_bonds_accepted": 1}, {"atoms": "Si2–O1", "group": "OH", "length_ang": 1.665, "bond_order": 0.71, "charge": -0.88, "hydrogen_bonds_accepted": 1, "angle_from_the_leaving_atom": 115}, {"atoms": "Si2–O3", "group": "OH", "length_ang": 1.65, "bond_order": 0.76, "charge": -0.89, "hydrogen_bonds_accepted": 0, "angle_from_the_leaving_atom": 119}, {"atoms": "Si2–N4", "group": "NH₂(Si)", "length_ang": 2.148, "bond_order": 0.32, "charge": -0.97, "hydrogen_bonds_accepted": 0, "angle_from_the_leaving_atom": 78}, {"atoms": "Si2–O11", "group": "OH", "length_ang": 1.714, "bond_order": 0.62, "charge": -0.85, "hydrogen_bonds_accepted": 1, "angle_from_the_leaving_atom": 94}], "other_changing_bonds": [{"atoms": "N6–H21", "length_ang": 1.337, "bond_order": 0.38}, {"atoms": "F7–H27", "length_ang": 1.024, "bond_order": 0.54}, {"atoms": "O8–H21", "length_ang": 1.192, "bond_order": 0.45}, {"atoms": "O11–H27", "length_ang": 1.392, "bond_order": 0.27}]}, {"point": "intermediate 3", "what": "an adduct", "molecules": "Si₂H₉N₂O₃⁺ + HF + 3 H₂O", "free_energy_at_25_C_kJ_per_mol": {"ωB97M-V": -40.4, "PBE0-D3(BJ)": -39.6, "r²SCAN-D4": -43.1, "LC-ωPBE-D3(BJ)": -41.6, "ωB97M-V in C-PCM": -46.8}, "energy_without_thermal_terms_by_ωB97M-V_kJ_per_mol": -113.5, "centre": "Si2", "centre's_charge": 1.87, "centre's_neighbours": [{"atoms": "Si2–N6", "group": "NH₂(Si), which leaves", "length_ang": 1.875, "bond_order": 0.52, "charge": -0.99, "hydrogen_bonds_accepted": 0}, {"atoms": "Si2–O1", "group": "OH", "length_ang": 1.688, "bond_order": 0.67, "charge": -0.89, "hydrogen_bonds_accepted": 1, "angle_from_the_leaving_atom": 97}, {"atoms": "Si2–O3", "group": "OH", "length_ang": 1.651, "bond_order": 0.74, "charge": -0.86, "hydrogen_bonds_accepted": 1, "angle_from_the_leaving_atom": 117}, {"atoms": "Si2–N4", "group": "NH₂(Si)", "length_ang": 2.151, "bond_order": 0.32, "charge": -0.97, "hydrogen_bonds_accepted": 0, "angle_from_the_leaving_atom": 77}, {"atoms": "Si2–O8", "group": "OH", "length_ang": 1.645, "bond_order": 0.77, "charge": -0.9, "hydrogen_bonds_accepted": 0, "angle_from_the_leaving_atom": 111}]}, {"point": "saddle 4", "what": "Between the two ends of its descents, Si2–F7 forms.", "unstable_mode_per_cm": "56i", "that_mode_mostly_changes": ["Si2–F7"], "free_energy_at_25_C_kJ_per_mol": {"ωB97M-V": -29.4, "PBE0-D3(BJ)": -19.3, "r²SCAN-D4": -30.0, "LC-ωPBE-D3(BJ)": -26.0, "ωB97M-V in C-PCM": -35.9}, "energy_without_thermal_terms_by_ωB97M-V_kJ_per_mol": -109.4, "centre": "Si2", "centre's_charge": 1.85, "centre's_neighbours": [{"atoms": "Si2–N6", "group": "NH₂(Si), which leaves", "length_ang": 1.995, "bond_order": 0.43, "charge": -0.96, "hydrogen_bonds_accepted": 0}, {"atoms": "Si2–O1", "group": "OH", "length_ang": 1.685, "bond_order": 0.69, "charge": -0.87, "hydrogen_bonds_accepted": 1, "angle_from_the_leaving_atom": 91}, {"atoms": "Si2–O3", "group": "OH", "length_ang": 1.676, "bond_order": 0.7, "charge": -0.87, "hydrogen_bonds_accepted": 1, "angle_from_the_leaving_atom": 149}, {"atoms": "Si2–N4", "group": "NH₂(Si)", "length_ang": 1.969, "bond_order": 0.45, "charge": -0.95, "hydrogen_bonds_accepted": 0, "angle_from_the_leaving_atom": 78}, {"atoms": "Si2–F7", "group": "FH", "length_ang": 2.764, "bond_order": 0.06, "charge": -0.61, "hydrogen_bonds_accepted": 0, "angle_from_the_leaving_atom": 65}, {"atoms": "Si2–O8", "group": "OH", "length_ang": 1.655, "bond_order": 0.71, "charge": -0.92, "hydrogen_bonds_accepted": 0, "angle_from_the_leaving_atom": 97}]}, {"point": "intermediate 4", "what": "an adduct", "molecules": "Si₂H₉N₂O₃F + H₃O⁺ + 2 H₂O", "free_energy_at_25_C_kJ_per_mol": {"ωB97M-V": -81.7, "PBE0-D3(BJ)": -71.6, "r²SCAN-D4": -84.0, "LC-ωPBE-D3(BJ)": -78.1, "ωB97M-V in C-PCM": -87.3}, "energy_without_thermal_terms_by_ωB97M-V_kJ_per_mol": -170.8, "centre": "Si2", "centre's_charge": 1.84, "centre's_neighbours": [{"atoms": "Si2–N6", "group": "NH₂(Si), which leaves", "length_ang": 2.028, "bond_order": 0.39, "charge": -0.95, "hydrogen_bonds_accepted": 0}, {"atoms": "Si2–O1", "group": "OH", "length_ang": 1.739, "bond_order": 0.58, "charge": -0.84, "hydrogen_bonds_accepted": 1, "angle_from_the_leaving_atom": 92}, {"atoms": "Si2–O3", "group": "OH", "length_ang": 1.719, "bond_order": 0.62, "charge": -0.89, "hydrogen_bonds_accepted": 1, "angle_from_the_leaving_atom": 168}, {"atoms": "Si2–N4", "group": "NH₂(Si)", "length_ang": 2.104, "bond_order": 0.35, "charge": -0.96, "hydrogen_bonds_accepted": 0, "angle_from_the_leaving_atom": 77}, {"atoms": "Si2–F7", "group": "F", "length_ang": 1.715, "bond_order": 0.48, "charge": -0.61, "hydrogen_bonds_accepted": 1, "angle_from_the_leaving_atom": 85}, {"atoms": "Si2–O8", "group": "OH", "length_ang": 1.711, "bond_order": 0.63, "charge": -0.94, "hydrogen_bonds_accepted": 0, "angle_from_the_leaving_atom": 85}]}, {"point": "saddle 5", "what": "Between the two ends of its descents, Si2–N6 breaks.", "unstable_mode_per_cm": "68i", "that_mode_mostly_changes": ["Si2–N6"], "free_energy_at_25_C_kJ_per_mol": {"ωB97M-V": -78.5, "PBE0-D3(BJ)": -66.1, "r²SCAN-D4": -79.2, "LC-ωPBE-D3(BJ)": -71.4, "ωB97M-V in C-PCM": -84.7}, "energy_without_thermal_terms_by_ωB97M-V_kJ_per_mol": -164.3, "centre": "Si2", "centre's_charge": 1.87, "centre's_neighbours": [{"atoms": "Si2–N6", "group": "NH₂(Si), which leaves", "length_ang": 2.567, "bond_order": 0.14, "charge": -1.0, "hydrogen_bonds_accepted": 0}, {"atoms": "Si2–O1", "group": "OH", "length_ang": 1.731, "bond_order": 0.61, "charge": -0.84, "hydrogen_bonds_accepted": 1, "angle_from_the_leaving_atom": 87}, {"atoms": "Si2–O3", "group": "OH", "length_ang": 1.683, "bond_order": 0.66, "charge": -0.88, "hydrogen_bonds_accepted": 1, "angle_from_the_leaving_atom": 170}, {"atoms": "Si2–N4", "group": "NH₂(Si)", "length_ang": 1.952, "bond_order": 0.45, "charge": -0.95, "hydrogen_bonds_accepted": 0}, {"atoms": "Si2–F7", "group": "F", "length_ang": 1.699, "bond_order": 0.5, "charge": -0.6, "hydrogen_bonds_accepted": 1, "angle_from_the_leaving_atom": 78}, {"atoms": "Si2–O8", "group": "OH", "length_ang": 1.698, "bond_order": 0.66, "charge": -0.93, "hydrogen_bonds_accepted": 0, "angle_from_the_leaving_atom": 82}]}, "the products' complex"], "barrier_at_25_C_kJ_per_mol": {"ωB97M-V": 15.3, "PBE0-D3(BJ)": 20.3, "r²SCAN-D4": 13.1, "LC-ωPBE-D3(BJ)": 15.6, "ωB97M-V in C-PCM": 17.0}}, "other_minima": [{"point": "intermediate 5", "what": "an adduct", "molecules": "Si₂H₇N₂O₂F + H₃O⁺ + 3 H₂O", "free_energy_at_25_C_kJ_per_mol": {"ωB97M-V": -83.1, "PBE0-D3(BJ)": -79.0, "r²SCAN-D4": -82.7, "LC-ωPBE-D3(BJ)": -81.1, "ωB97M-V in C-PCM": -82.7}, "energy_without_thermal_terms_by_ωB97M-V_kJ_per_mol": -160.7, "note": "It's the same molecule as intermediate 1, but for its conformer and any protons away from the centre, with a like group named as the one that leaves. So no saddle need be crossed between them.", "centre": "Si2", "centre's_charge": 1.88, "centre's_neighbours": [{"atoms": "Si2–N6", "group": "NH(Si), which leaves", "length_ang": 1.734, "bond_order": 0.75, "charge": -1.2, "hydrogen_bonds_accepted": 0}, {"atoms": "Si2–O1", "group": "OH", "length_ang": 1.676, "bond_order": 0.68, "charge": -0.88, "hydrogen_bonds_accepted": 1, "angle_from_the_leaving_atom": 121}, {"atoms": "Si2–O3", "group": "OH", "length_ang": 1.676, "bond_order": 0.68, "charge": -0.88, "hydrogen_bonds_accepted": 1, "angle_from_the_leaving_atom": 121}, {"atoms": "Si2–N4", "group": "NH₂(Si)", "length_ang": 2.066, "bond_order": 0.36, "charge": -0.95, "hydrogen_bonds_accepted": 0, "angle_from_the_leaving_atom": 79}, {"atoms": "Si2–F7", "group": "F", "length_ang": 1.682, "bond_order": 0.54, "charge": -0.63, "hydrogen_bonds_accepted": 0, "angle_from_the_leaving_atom": 96}]}, {"point": "intermediate 6", "what": "an adduct", "molecules": "Si₂H₈N₂O₃ + HF + H₃O⁺ + 2 H₂O", "free_energy_at_25_C_kJ_per_mol": {"ωB97M-V": -30.1, "PBE0-D3(BJ)": -31.0, "r²SCAN-D4": -34.3, "LC-ωPBE-D3(BJ)": -30.8, "ωB97M-V in C-PCM": -31.9}, "energy_without_thermal_terms_by_ωB97M-V_kJ_per_mol": -106.8, "centre": "Si2", "centre's_charge": 1.83, "centre's_neighbours": [{"atoms": "Si2–N6", "group": "NH(Si), which leaves", "length_ang": 1.751, "bond_order": 0.71, "charge": -1.19, "hydrogen_bonds_accepted": 1}, {"atoms": "Si2–O1", "group": "OH", "length_ang": 1.677, "bond_order": 0.68, "charge": -0.87, "hydrogen_bonds_accepted": 1, "angle_from_the_leaving_atom": 119}, {"atoms": "Si2–O3", "group": "OH", "length_ang": 1.66, "bond_order": 0.73, "charge": -0.91, "hydrogen_bonds_accepted": 0, "angle_from_the_leaving_atom": 122}, {"atoms": "Si2–N4", "group": "NH₂(Si)", "length_ang": 2.11, "bond_order": 0.34, "charge": -0.96, "hydrogen_bonds_accepted": 0, "angle_from_the_leaving_atom": 78}, {"atoms": "Si2–O11", "group": "OH", "length_ang": 1.748, "bond_order": 0.58, "charge": -0.83, "hydrogen_bonds_accepted": 1, "angle_from_the_leaving_atom": 94}]}], "net_reaction": {"about": "That bond's reaction with the neutral reagent, between separate molecules in the continuum with no explicit water, each at 1 mol/L but for water, which is pure. Against eight measured equilibria, ωB97M-V's net reactions are 28 kJ/mol (109%) too favourable for the four in which HF replaces a borate's OH, and 6 (47%) off on average for the rest. Against the NBS tables (Wagman et al., J. Phys. Chem. Ref. Data 11, Suppl. 2, 1982), ωB97M-V in SMD hydrates a lone HF 14 kJ/mol (43%) too weakly, and a water 4 kJ/mol (16%) too strongly, which by itself makes the side with HF too high.", "smiles": "F + O[Si]1(O)N[SiH2]N1 >> N[SiH2]N[Si](O)(O)F", "free_energy_at_25_C_kJ_per_mol": {"ωB97M-V": -127.4, "PBE0-D3(BJ)": -125.9, "r²SCAN-D4": -137.2, "LC-ωPBE-D3(BJ)": -123.4, "CCSD(T)": -127.2, "ωB97M-V in C-PCM": -127.4}, "energy_without_thermal_terms_by_ωB97M-V_kJ_per_mol": -175.3}, "other_saddles_or_held_points": {"about": "These are the structures' own B3LYP-D4 energies, with no thermal terms, above the reactants' complex. None is on the paths above.", "list": [{"between": ["the products' complex", "an adduct"], "is_a_saddle": true, "energy_kJ_per_mol": -50.9, "changing_bonds_ang": ["Si–N 2.28"]}, {"between": ["the products' complex", "an adduct"], "is_a_saddle": true, "energy_kJ_per_mol": -40.4, "changing_bonds_ang": ["Si–N 2.24", "O–H 1.21", "O–H 1.20"]}, {"between": ["intermediate 1", "an adduct"], "is_a_saddle": true, "energy_kJ_per_mol": -38.1, "changing_bonds_ang": ["O–H 1.22", "O–H 1.20"]}, {"between": ["intermediate 5", "an adduct"], "is_a_saddle": true, "energy_kJ_per_mol": -35.2, "changing_bonds_ang": ["N–H 1.30", "O–H 1.23"]}, {"between": ["intermediate 6", "intermediate 2"], "is_a_saddle": true, "energy_kJ_per_mol": -9.9, "changing_bonds_ang": ["F–H 1.15", "O–H 1.39", "O–H 1.08", "O–H 1.20"]}, {"between": ["intermediate 6", "intermediate 3"], "is_a_saddle": true, "energy_kJ_per_mol": -3.3, "changing_bonds_ang": ["N–H 1.30", "O–H 1.22"]}, {"between": ["the reactants' complex", "intermediate 5"], "is_a_saddle": true, "energy_kJ_per_mol": 16.1, "changing_bonds_ang": ["Si–F 2.47"]}]}, "starts_in_the_search": 8698, "series": ["Si(OH)₂ in a ring of NH and SiH₂, in which what changes is the ring's size", "Si(OH)₂–NH in the ring Si(OH)₂NH(SiH₂NH) with each etchant"], "structures_ang": {"the separate cluster": ["O -1.851 0.786 0.916", "Si -0.791 0.065 -0.119", "O -1.763 -0.429 -1.348", "N 0.613 0.949 -0.576", "Si 1.703 -0.252 0.051", "N 0.274 -1.128 0.515", "H -1.491 1.160 1.735", "H -2.710 -0.231 -1.303", "H 0.756 1.840 -1.038", "H 2.563 -0.924 -0.955", "H 2.570 0.195 1.168", "H 0.127 -2.030 0.954"], "the reactants' complex": ["O -1.550 1.796 0.129", "Si -0.158 1.399 0.824", "O -0.188 0.088 1.757", "N 0.744 2.697 1.463", "Si 2.050 2.681 0.342", "N 1.192 1.252 -0.441", "F -1.011 -1.090 -2.619", "O -0.001 -2.410 -0.910", "O -3.011 0.123 -1.243", "O 2.409 -1.308 -0.204", "O -1.688 -2.066 1.242", "H -2.141 1.125 -0.340", "H -0.797 -0.680 1.591", "H 0.574 3.289 2.272", "H 2.140 3.801 -0.611", "H 3.369 2.265 0.850", "H 0.901 1.384 -1.419", "H -0.542 -1.662 -1.873", "H -0.592 -2.350 -0.121", "H 1.712 0.345 -0.402", "H 0.874 -2.042 -0.632", "H -2.350 -0.365 -1.785", "H -3.480 -0.557 -0.736", "H 3.155 -1.544 -0.779", "H 2.706 -1.515 0.697", "H -1.702 -2.738 1.943", "H -2.618 -1.917 1.005"], "saddle 1": ["O -0.444 -0.989 -0.928", "Si 1.092 -0.575 -0.642", "O 1.443 0.007 0.827", "N 2.215 -0.291 -1.907", "Si 3.000 -1.812 -1.984", "N 1.887 -2.308 -0.618", "F 0.453 1.603 -1.202", "O -2.635 -0.639 2.040", "O -0.510 0.965 2.402", "O -1.000 2.615 0.394", "O -2.651 0.491 -0.491", "H -1.219 -0.380 -0.822", "H 0.731 0.337 1.437", "H 2.352 0.559 -2.445", "H 4.408 -1.874 -1.549", "H 2.755 -2.647 -3.175", "H 1.238 -3.078 -0.824", "H -0.164 2.090 -0.506", "H -1.303 0.362 2.409", "H 2.350 -2.548 0.268", "H -3.429 -0.432 2.556", "H -0.317 1.195 3.324", "H -0.826 2.144 1.260", "H -0.870 3.566 0.540", "H -2.815 -0.293 1.136", "H -2.394 1.420 -0.331", "H -3.347 0.512 -1.166"], "intermediate 1": ["O 0.317 -0.975 -2.246", "Si 1.351 -0.395 -1.066", "O 1.038 -1.007 0.482", "N 2.277 1.051 -1.268", "Si 1.165 2.314 -0.967", "N -0.077 1.053 -0.679", "F 2.595 -1.470 -1.387", "O 0.636 0.722 2.727", "O -2.034 0.464 2.338", "O -2.284 -1.447 -1.443", "O -1.496 -1.610 0.980", "H 0.674 -1.704 -2.777", "H 1.633 -1.724 0.754", "H 3.263 1.079 -1.514", "H 1.391 3.128 0.245", "H 0.805 3.176 -2.112", "H -0.481 1.024 0.262", "H 1.044 1.582 2.539", "H -1.907 -1.568 0.033", "H 0.906 0.143 1.983", "H -1.095 0.674 2.588", "H -2.502 0.297 3.171", "H -0.862 1.035 -1.336", "H -1.813 -0.790 1.532", "H -2.635 -2.273 -1.811", "H -0.510 -1.464 0.841", "H -1.401 -1.315 -1.867"], "saddle 2": ["O -0.056 -0.687 -0.914", "Si 0.515 0.856 -0.980", "O 0.556 1.559 0.539", "N 0.203 1.833 -2.348", "Si -1.443 2.326 -2.360", "N -1.810 1.459 -0.881", "F 2.129 0.581 -1.177", "O -0.306 -0.021 2.474", "O 1.596 -1.698 2.603", "O 1.732 -2.544 -0.024", "O -1.972 -1.268 0.985", "H 0.616 -1.377 -0.682", "H 1.420 1.910 0.810", "H 0.936 2.060 -3.017", "H -1.649 3.785 -2.220", "H -2.228 1.818 -3.509", "H -2.045 2.005 -0.050", "H -1.043 -0.552 1.986", "H 1.443 -3.466 -0.120", "H 0.002 0.663 1.799", "H 2.443 -1.310 2.872", "H 0.489 -0.684 2.573", "H -2.455 0.670 -0.938", "H 1.729 -2.018 1.676", "H 2.610 -2.512 -0.438", "H -1.390 -1.164 0.193", "H -2.025 -2.223 1.150"], "the products' complex": ["O 0.116 2.486 -0.064", "Si -0.727 1.552 -1.083", "O -1.807 0.650 -0.275", "N 0.265 0.532 -2.039", "Si 0.585 -1.140 -1.885", "N 1.287 -1.435 -0.209", "F -1.495 2.584 -2.053", "O -0.746 -1.101 1.702", "O 2.128 1.069 1.010", "O 0.955 0.377 3.397", "O -3.510 -0.939 -1.520", "H 0.903 2.052 0.368", "H -2.462 0.071 -0.765", "H 0.932 1.024 -2.642", "H -0.620 -1.985 -1.894", "H 1.623 -1.558 -2.839", "H 1.815 -2.315 -0.136", "H -1.232 -0.443 1.164", "H -0.239 -0.572 2.356", "H 0.531 -1.457 0.528", "H 1.910 -0.659 0.094", "H 1.825 0.853 1.925", "H 2.992 1.498 1.108", "H 1.448 -0.147 4.049", "H 0.578 1.116 3.902", "H -3.020 -1.625 -2.002", "H -4.035 -0.488 -2.201"], "held point 1": ["O -0.589 0.736 0.529", "Si 0.988 0.762 0.175", "O 1.820 -0.311 1.024", "N 1.696 2.442 0.549", "Si 2.090 2.656 -1.249", "N 1.429 1.082 -1.443", "F -2.752 -1.940 -0.598", "O -1.859 -1.404 1.595", "O -2.445 0.812 -1.298", "O 0.707 -2.440 2.077", "O 0.053 -2.047 -1.430", "H -1.420 -0.538 1.395", "H 1.399 -1.136 1.424", "H 2.510 2.442 1.179", "H 3.544 2.812 -1.426", "H 1.322 3.790 -1.790", "H 1.327 0.503 -2.273", "H -2.439 -1.751 0.349", "H -2.117 0.977 -2.196", "H 0.886 -3.253 1.579", "H -2.510 -1.236 2.296", "H -2.681 -0.136 -1.283", "H -1.274 0.862 -0.205", "H 1.031 3.121 0.944", "H -0.256 -2.277 1.974", "H 0.445 -2.482 -0.658", "H -0.903 -2.047 -1.242"], "intermediate 2": ["O -0.141 -0.562 1.060", "Si 0.122 1.040 0.679", "O 1.582 1.649 1.161", "N -0.694 1.727 2.429", "Si -1.910 2.646 1.473", "N -1.160 2.027 0.067", "F -0.966 -0.286 -2.716", "O -0.805 -2.637 -2.441", "O 2.647 -1.039 -1.252", "O 0.755 -2.752 -0.298", "O 0.720 0.614 -0.984", "H -0.444 -0.785 1.951", "H 2.293 1.685 0.504", "H -1.071 1.030 3.080", "H -3.278 2.172 1.769", "H -1.798 4.101 1.703", "H -1.353 2.216 -0.914", "H -0.923 -1.349 -2.603", "H -0.247 -2.781 -1.621", "H 0.404 -2.026 0.278", "H -1.671 -3.035 -2.255", "H 2.175 -1.828 -0.893", "H 3.395 -0.885 -0.654", "H -0.028 2.292 2.965", "H 0.810 -3.545 0.257", "H 1.539 -0.005 -1.081", "H 0.049 0.314 -1.664"], "saddle 3": ["O 0.424 -1.110 1.007", "Si 0.548 0.436 0.401", "O 1.614 1.513 1.054", "N -0.707 0.968 2.061", "Si -1.850 1.717 0.935", "N -0.944 1.047 -0.425", "F 0.371 -1.266 -2.808", "O -2.046 -0.926 -1.558", "O 4.023 -0.190 -1.004", "O -2.054 -2.425 0.591", "O 1.363 0.081 -1.065", "H 0.929 -1.770 0.506", "H 2.401 1.712 0.524", "H -1.045 0.155 2.584", "H -3.209 1.160 1.041", "H -1.800 3.186 0.994", "H -0.764 1.641 -1.242", "H -1.331 -1.258 -2.149", "H -2.145 -1.597 -0.807", "H -1.236 -2.019 0.952", "H -1.561 0.020 -1.019", "H 4.360 -0.377 -0.112", "H 4.485 0.619 -1.276", "H -0.238 1.586 2.729", "H -2.758 -2.182 1.213", "H 2.353 -0.024 -1.041", "H 0.820 -0.697 -2.085"], "intermediate 3": ["O 1.916 0.548 0.825", "Si 1.006 0.830 -0.569", "O 0.874 -0.759 -1.000", "N -0.369 1.133 -2.195", "Si -1.520 1.963 -1.149", "N -0.468 1.619 0.280", "F -1.740 0.137 2.123", "O 1.909 1.962 -1.348", "O -1.048 -2.080 1.779", "O -1.485 -2.240 -0.850", "O 1.546 -1.784 2.262", "H 2.204 1.302 1.361", "H -1.204 -2.252 0.806", "H -0.688 0.250 -2.607", "H -2.801 1.260 -1.017", "H -1.585 3.408 -1.403", "H -0.175 2.446 0.822", "H 1.383 -1.376 -0.449", "H 2.750 2.197 -0.925", "H 0.052 1.685 -2.948", "H -0.679 -1.743 -1.108", "H -1.417 -0.952 1.972", "H -0.055 -2.067 1.920", "H -0.921 0.990 1.003", "H -1.409 -3.101 -1.289", "H 1.762 -0.939 1.801", "H 2.164 -2.439 1.902"], "saddle 4": ["O 1.692 0.548 0.911", "Si 0.779 0.778 -0.487", "O 0.829 -0.844 -0.904", "N -0.816 0.913 -1.632", "Si -1.460 2.414 -0.905", "N -0.206 2.292 0.362", "F -1.502 0.053 0.896", "O 1.674 1.692 -1.537", "O -1.117 -2.183 1.522", "O -1.037 -2.872 -1.075", "O 1.373 -1.774 2.404", "H 1.875 1.308 1.483", "H -1.087 -2.636 0.636", "H -1.423 0.094 -1.513", "H -2.830 2.284 -0.401", "H -1.199 3.563 -1.781", "H 0.395 3.114 0.496", "H 1.489 -1.363 -0.420", "H 2.558 1.961 -1.248", "H -0.560 0.950 -2.626", "H -0.384 -2.143 -1.185", "H -1.344 -0.993 1.210", "H -0.174 -2.162 1.858", "H -0.573 2.026 1.283", "H -0.589 -3.668 -1.399", "H 1.571 -0.948 1.905", "H 2.063 -2.403 2.143"], "intermediate 4": ["O 1.260 0.152 0.944", "Si 0.299 0.384 -0.487", "O -0.137 -1.245 -0.818", "N -0.937 1.081 -2.040", "Si -0.454 2.768 -1.819", "N 0.538 2.396 -0.388", "F -1.089 0.662 0.480", "O 1.610 0.434 -1.585", "O -1.865 -0.852 2.651", "O 0.651 -3.376 0.638", "O 0.598 -1.656 2.546", "H 2.208 0.101 0.751", "H -2.540 -1.509 2.420", "H -1.928 0.876 -1.877", "H -1.596 3.625 -1.467", "H 0.373 3.258 -2.931", "H 1.527 2.654 -0.454", "H -1.086 -1.425 -0.756", "H 1.662 -0.347 -2.154", "H -0.680 0.651 -2.933", "H 0.453 -2.640 -0.003", "H -1.765 -0.291 1.853", "H -0.389 -1.453 2.686", "H 0.189 2.773 0.499", "H 1.536 -3.698 0.409", "H 0.921 -0.866 1.927", "H 0.641 -2.456 1.908"], "saddle 5": ["O 1.446 -0.110 0.523", "Si 0.340 0.066 -0.798", "O 0.081 -1.549 -1.190", "N -0.904 0.912 -2.042", "Si -0.795 2.662 -1.598", "N 0.281 2.574 -0.252", "F -0.976 0.156 0.271", "O 1.522 0.565 -1.910", "O -1.292 -0.298 2.991", "O -0.139 -3.442 0.762", "O 0.799 -1.703 2.386", "H 1.839 0.712 0.852", "H -2.104 -0.783 3.208", "H -1.847 0.522 -1.932", "H -2.143 3.113 -1.214", "H -0.216 3.383 -2.742", "H 1.210 2.987 -0.344", "H 0.654 -1.883 -1.896", "H 2.430 0.461 -1.592", "H -0.620 0.723 -3.010", "H -0.083 -2.838 -0.023", "H -1.391 -0.028 2.055", "H -0.027 -1.241 2.762", "H -0.089 2.761 0.681", "H 0.439 -4.194 0.559", "H 1.135 -1.035 1.663", "H 0.448 -2.496 1.830"], "intermediate 5": ["O -0.324 -0.127 -2.270", "Si 0.296 1.293 -1.630", "O -0.739 2.128 -0.611", "N 0.884 0.191 0.016", "Si 2.575 0.707 -0.271", "N 2.004 1.594 -1.613", "F -0.040 2.228 -2.987", "O -2.196 1.087 1.426", "O -1.525 -2.156 -0.933", "O 0.562 -1.758 2.742", "O -1.697 -1.411 1.500", "H -0.682 -0.043 -3.167", "H -1.664 1.506 0.701", "H 0.696 -0.813 -0.061", "H 3.450 -0.451 -0.552", "H 3.103 1.483 0.872", "H 2.497 2.178 -2.283", "H -1.214 2.862 -1.031", "H -0.971 -2.944 -1.043", "H 0.460 0.497 0.897", "H -1.931 1.542 2.241", "H -1.882 -0.394 1.487", "H -1.078 -1.440 -1.455", "H 0.535 -2.481 3.390", "H 1.293 -1.985 2.144", "H -1.604 -1.728 0.520", "H -0.811 -1.565 1.971"], "intermediate 6": ["O 1.326 -0.538 0.777", "Si 1.276 0.918 -0.052", "O 2.442 2.026 0.360", "N 0.181 1.661 1.592", "Si -1.095 2.179 0.459", "N -0.225 1.408 -0.811", "F 0.969 -1.367 -2.919", "O -1.488 -1.073 -1.692", "O -2.066 -2.589 0.190", "O -0.728 -1.681 2.110", "O 1.996 0.345 -1.538", "H 1.761 -1.259 0.295", "H 3.147 2.166 -0.290", "H -0.086 0.966 2.295", "H -2.401 1.575 0.793", "H -1.194 3.651 0.380", "H -0.280 1.612 -1.808", "H -0.711 -1.382 -2.206", "H -1.824 -1.951 -0.632", "H 0.071 -1.279 1.680", "H -1.176 -0.223 -1.301", "H -3.017 -2.498 0.376", "H -1.533 -2.241 1.028", "H 0.684 2.405 2.084", "H -0.393 -2.365 2.712", "H 2.953 0.184 -1.529", "H 1.410 -0.648 -2.352"]}, "run_times": ["search by a learned potential (OrbMol-v2) plus a model of solvation (27 atoms): 811 s on 32 vCPUs (AMD EPYC).", "convergence of saddles, with the descents to their ends, by B3LYP-D4 in C-PCM water, in PySCF, 13 runs (27 atoms): 232 to 806 s each on 8 vCPUs (AMD EPYC, Intel Xeon).", "relaxation of the lowest candidates by B3LYP-D4 in C-PCM water, in PySCF, 10 runs (27 atoms): 242 to 459 s each on 8 vCPUs (AMD EPYC, Intel Xeon).", "vibrations by B3LYP-D4 in C-PCM water, in PySCF, 16 runs (14 to 27 atoms): 96 to 1,588 s each on 16 vCPUs (AMD EPYC, Intel Xeon).", "def2-TZVPD single points in PySCF, in four functionals in SMD water, and in ωB97M-V also in C-PCM and a vacuum, 26 runs (2 to 27 atoms): 11 to 1,335 s each on 4 vCPUs (AMD EPYC, Intel Xeon).", "search by a learned potential (OrbMol-v2) plus a model of solvation, 3 runs (12 to 15 atoms): 87 to 392 s each on 16 vCPUs (AMD EPYC).", "relaxation of the lowest candidates by B3LYP-D4 in C-PCM water, in PySCF, 4 runs (2 to 15 atoms): 12 to 323 s each on 4 vCPUs (AMD EPYC, Intel Xeon).", "vibrations by B3LYP-D4 in C-PCM water, in PySCF, 3 runs (2 to 15 atoms): 7 to 311 s each on 4 vCPUs (AMD EPYC).", "search by a learned potential (OrbMol-v2) plus a model of solvation (2 atoms): 11 s on 4 vCPUs (AMD EPYC)."]}